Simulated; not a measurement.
{"formula": "Mg3Zn2Sn", "space_group": "P4/mmm", "property": "Mössbauer parameters", "of": {"nucleus": "119Sn"}, "method": {"name": "r²SCAN", "program": "dft", "known_error": "In our tests its isomer shifts missed 27 measured ones by 0.12 mm/s on average, and its splittings were typically a quarter off, and too large for tin(II)."}, "notes": ["The parameters are for atoms at rest. Velocities are for the γ ray of 23.87 keV. The splitting has the sign of eQVzz, for the excited level's tabulated quadrupole moment Q of −132 mb (Stone, IAEA, INDC(NDS)-0833, 2021).", "The isomer shift is against CaSnO₃ or SnO₂, from the density at the nucleus by a straight line that is fitted to the measured shifts of 27 sites. How well it ranks similar crystals hasn't been tested.", "Spin–orbit coupling is left out, which can move the gradients at and beside Sn. In our tests it moved some heavy elements' by next to nothing, and Bi's in Bi₂Se₃ by over half."], "values": {"sites": {"Sn": {"isomer_shift_mm_per_s": 2.5, "quadrupole_splitting_mm_per_s": 0.49, "Vzz_1e21_V_per_m2": -5.87, "asymmetry": 0, "Vzz_axis": "along c"}}}, "structure": {"cell": {"a": 3.299, "c": 10.71}, "sites": [["Mg", "1a", 0, 0, 0], ["Mg", "2g", 0, 0, 0.2982], ["Zn", "2h", 0.5, 0.5, 0.1451], ["Sn", "1d", 0.5, 0.5, 0.5]], "relaxed_in": "r²SCAN", "starting_structure": "a calculated one from the Alexandria database"}, "ground_state": {"method": "r²SCAN", "program": "dft", "energy_above_hull_meV_per_atom": 153, "magnetic_order": "none"}, "notes_on_the_results": {"notes": ["At Sn, a coarser mesh of k-points changes the quadrupole splitting by 0.05 mm/s.", "By Löwdin's projections, Sn's valence shell holds 1.77 s and 3.40 p electrons, of which the p orbital along the axis of Vzz holds 1.38 electrons, and the two across it 1.01 each on average. These counts move charge from anions to cations, so they compare only between sites with like neighbours, and to about 0.03 electron. In our tests such counts followed large changes of a gradient, but not always those of about 10%. In a few test crystals an s electron was worth about +3.6 mm/s of shift, and a p electron −0.4."]}, "run_times": {"this_property": ["r²SCAN single point with electric field gradients (6 atoms, 3,380 k-points): 10 s on 16 vCPUs (AMD EPYC).", "r²SCAN single point with electric field gradients (6 atoms, 1,568 k-points): 13 s on 4 vCPUs (AMD EPYC).", "r²SCAN single point (6 atoms, 726 k-points): 8 s on 4 vCPUs (AMD EPYC).", "Together these used 4.1 vCPU-minutes."]}}